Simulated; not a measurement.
{"formula": "Li2O", "space_group": "P4_2/mnm", "property": "orbital make-up of the electronic states", "method": {"name": "r²SCAN, with Löwdin's projections of the states", "program": "our DFT code", "known_error": "In our tests on 61 crystals, our DFT code and VASP agreed within 0.05 eV on a centre and 1 point on a share nine times in ten, but another choice of orbitals often changes a share by 10 to 60% of itself, and typically moves a centre by 0.1 eV, or by 0.3 for an early metal's d and 0.7 for a metal's p."}, "notes": ["Our DFT code projects the states on free atoms' orbitals, made orthogonal by Löwdin's method, and our own script averages over energy, so counts and shares are approximate.", "A shell's centre is the mean energy of the middle 80% of its filled states, over all its element's atoms, and its marks are the means around their 10% and 90% points. Its count includes its share of the bonds, so a formally empty shell has one too.", "What a shell has below the lowest energy that is counted, as in the 2s bands of N, O and F, is left out, so its count can be short.", "Energies are from the valence-band top, and states are counted down to −12 eV. A shell may have gaps between its marks, so its centre is a mean and needn't be a level. Weight in a distant band can pull a mark far out, and the centre too.", "The shares of the highest filled and the lowest empty state are means over any states that are degenerate with them. Those within 0.3 eV can differ, since a flatter band nearby can outweigh that state.", "The remaining notes are on the crystal's structure and ground state.", "The gap in r²SCAN is typically 20 to 30% too narrow, by our tests."], "caution": "Some of these results are doubtful; see the notes after them.", "structure": {"cell": {"a": 4.278, "c": 3.06}, "sites": [["Li", "4f", 0.3122, 0.3122, 0], ["O", "2a", 0, 0, 0]], "relaxed_in": "r²SCAN", "starting_structure": "a calculated one from the Open Quantum Materials Database"}, "values": {"filled_shells": {"O 2p": {"electrons_per_atom": 5.5, "centre_eV": -1.14, "lower_mark_eV": -2.1, "upper_mark_eV": -0.5}}, "shares_within_0.3_eV_of_the_valence_band_top_percent": {"O 2p": 98, "the rest": 2}, "shares_within_0.3_eV_of_the_conduction_band_bottom_percent": {"O 2p": 2, "the rest": 98}, "shares_of_the_highest_filled_state_percent": {"O 2p": 99, "the rest": 1}, "shares_of_the_lowest_empty_state_percent": {"the rest": 100}}, "ground_state": {"method": "r²SCAN", "program": "our DFT code", "energy_above_hull_meV_per_atom": 73, "magnetic_order": "none"}, "notes_on_the_results": {"notes": ["The rest of the states lies in shells that aren't named, such as most elements' outer s, or in no orbital, as between the atoms. At the conduction-band bottom it is so large that the named shells are a poor description. Most metals' empty p shells aren't projected on, so their neighbours' counts and shares take in part of that weight.", "The remaining notes are on the crystal's structure and ground state.", "The crystal lies 73 meV per atom above another structure of this formula, a measured one (COD 4121514) in space group Fm-3m."]}, "run_times": {"this_property": ["Our DFT code, r²SCAN single point with density of states (6 atoms, 288 k-points, 3,042-point k-mesh for the density of states): 9 s on 4 vCPUs (AMD EPYC)."]}}